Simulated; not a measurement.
{"material": "amorphous SiO₂/largely crystalline HfO₂ with an oxide layer of 50% Bi and 50% Ge", "family": "dipole layers between amorphous silica and largely crystalline hafnia", "design": {"dopant": "Ge", "codopant": "Bi", "share": 50}, "added_cations_1e14_per_cm2": {"Bi": 3.63, "Ge": 3.63}, "method": "Learned potentials made this structure. NEP89 quenched the two films, and PET-MAD relaxed them, and then, with every mass set to 25 u, melted the middle of the stack at 5000 K, held it at 3200 K for 4.5 ps, cooled it to 1400 K in 9 ps and then to 100 K, and relaxed it. r²SCAN at 500 eV (PAW, Γ point, dipole correction) then relaxed it for up to 12 steps, towards 0.12 eV/Å. Atoms tagged 0 stayed where the potentials put them, and those tagged 2 moved as one body. The undoped stacks' and crystalline oxides' values were calculated beforehand in the DFT code, with the same PAW files. A threshold shift is the vacuum step of a blank, which is the same stack with a layer of HfO₂, less this stack's.", "check_against_measurements": "This method missed its check: for six elements, differences between mean shifts were 0.32 V off, where 0.25 was allowed and predicting no change gives 0.44. That supports a large change's direction, and not its size. The other quantities are unchecked. No measured shift was compared for Bi. No measured shift was compared for Ge.", "limits": "There is no silicon channel, gate metal or fixed charge, and the layer was put at the interface by hand. The potentials have no explicit long-range electrostatics. PET-MAD's energies favour large dipoles more than r²SCAN's do, so it probably exaggerates differences between layers. The slab's free faces can set its gap. The melt's height is fixed by an assumed volume for each oxide, which the added thickness mostly repeats.", "note": "This is one small glass. Its step scatters from glass to glass by 0.6 to 1.2 V, depending on the layer, so only the mean of many is a prediction. A state's shares are as the DFT code divides it among the atoms, and another division would give other shares.", "zero_of_the_shifts": "The blank only adds HfO₂ to HfO₂, which should shift nothing, yet its vacuum step lies 0.26 ± 0.05 V from that of the stack with no layer, for an unknown cause. So the zero of these shifts is unsure by about that much, and those from the blank were mostly more negative than the measured ones.", "threshold_shift_of_all_cells_V": {"mean": -0.493, "standard_error": 0.067, "cells": 128, "mean_from_the_stack_with_no_layer": -0.228}, "r2SCAN": {"vacuum_step_hafnia_less_silica_eV": -1.138, "slab_gap_eV": 3.774, "highest_filled_state_shares": {"O": 0.95, "Si": 0.0, "Hf": 0.04, "Ge": 0.0, "Bi": 0.0}, "lowest_empty_state_shares": {"O": 0.44, "Si": 0.01, "Hf": 0.06, "Ge": 0.0, "Bi": 0.5}, "threshold_shift_V": -0.507, "largest_force_left_eV_per_angstrom": 0.888, "dopants": {"Bi": {"effective_coordination_number": 2.94, "oxygen_bond_angstrom": 2.089, "share_of_its_oxygens_on_Si": 0.0, "share_of_its_oxygens_on_Hf": 0.64}, "Ge": {"effective_coordination_number": 4.14, "oxygen_bond_angstrom": 1.793, "share_of_its_oxygens_on_Si": 0.07, "share_of_its_oxygens_on_Hf": 0.6}}, "Si_O_Si_bridges": 48, "oxygens_on_one_Si": 1, "O_O_bonds": 0}, "structure_from_the_learned_potentials": {"cell_angstrom": [10.5, 10.5, 29.0], "elements": "O Si Si O O Si Si O O Si O O Si O O O O O Si O O O O O O O O O Si O O Si O O O Si Si O O O Si O O O Si O O Si O O Si Si Si O Si O O O O Si O O Si Si Si O Si Si O O O O O O Hf O Hf Hf O O O O Hf Hf O Hf O O O O O O Hf Hf O O Hf Hf O O Hf O O Hf Hf O O O O Hf Hf O O Hf O O Hf O O O O O Hf O O Hf O Hf O Hf O O O O Hf O O O Hf O O O O Hf Ge O Bi O O Ge O Bi O O O Ge O O Ge O O O Bi O O Bi", "tags": "0111010000010110100011110101010100000000111101111010001110010101110110011122112221212211122212112211221222211112112111221212121112222212112211211111111111111111111111", "positions_angstrom": [[0.079, 10.281, 7.446], [7.47, 2.743, 11.309], [6.971, 5.531, 10.525], [1.198, 3.577, 9.592], [1.404, 2.57, 7.242], [6.423, 3.217, 8.803], [5.028, 10.358, 6.81], [2.867, 2.865, 5.132], [10.083, 4.404, 7.466], [9.795, 4.608, 5.854], [2.537, 8.238, 8.214], [7.534, 2.47, 9.711], [1.362, 2.436, 5.621], [8.958, 8.522, 11.492], [4.486, 0.381, 10.75], [9.0, 10.304, 5.287], [7.789, 6.836, 10.019], [5.268, 10.115, 8.389], [1.043, 3.939, 8.042], [8.203, 4.44, 5.503], [8.654, 9.142, 8.938], [5.677, 6.137, 11.299], [0.683, 2.277, 11.745], [0.656, 8.907, 9.951], [4.459, 1.349, 6.507], [0.12, 10.318, 12.104], [0.972, 0.906, 5.23], [4.438, 8.214, 10.077], [0.024, 10.211, 5.809], [1.471, 4.782, 11.883], [4.045, 9.175, 6.277], [4.623, 2.013, 10.776], [6.815, 3.069, 7.286], [0.403, 8.743, 5.287], [2.076, 5.134, 7.647], [9.358, 0.05, 8.498], [3.682, 5.298, 7.869], [0.218, 3.483, 5.094], [10.279, 6.094, 5.404], [7.656, 1.917, 5.167], [4.324, 6.685, 10.603], [3.656, 7.112, 17.184], [7.681, 4.381, 11.465], [3.228, 2.753, 11.235], [0.621, 7.326, 6.027], [3.908, 5.601, 9.456], [5.903, 2.405, 11.764], [5.184, 9.644, 9.929], [6.651, 9.322, 10.548], [2.228, 7.192, 5.817], [0.046, 8.821, 11.465], [4.264, 2.882, 5.978], [7.805, 0.562, 6.032], [8.265, 0.832, 7.577], [10.048, 1.186, 11.378], [5.013, 2.554, 9.298], [6.483, 4.795, 9.168], [6.435, 10.212, 6.028], [4.238, 3.925, 7.235], [1.621, 6.352, 11.478], [4.31, 6.599, 7.116], [1.237, 6.479, 9.896], [3.308, 7.849, 6.826], [1.693, 3.355, 11.106], [1.138, 7.764, 8.885], [9.88, 0.885, 9.785], [7.058, 3.302, 5.715], [7.967, 8.44, 10.218], [3.174, 6.718, 11.735], [5.545, 3.432, 5.099], [0.199, 7.421, 7.612], [8.613, 1.763, 11.896], [9.75, 7.329, 20.22], [1.785, 7.16, 19.757], [4.174, 3.805, 22.38], [0.292, 3.808, 23.855], [5.932, 9.139, 19.823], [5.754, 6.295, 16.584], [5.589, 5.56, 21.898], [3.06, 5.555, 22.092], [2.734, 0.304, 23.903], [7.005, 0.384, 20.003], [6.837, 2.054, 23.481], [0.563, 5.505, 19.703], [8.311, 5.556, 22.093], [6.838, 9.054, 23.481], [1.715, 0.37, 19.937], [9.707, 0.285, 20.207], [7.23, 9.086, 18.274], [7.983, 7.304, 23.905], [5.543, 3.808, 23.853], [5.586, 2.058, 21.895], [3.226, 3.746, 18.403], [1.589, 9.053, 23.482], [7.137, 2.109, 18.139], [9.712, 3.825, 20.267], [1.588, 5.554, 23.483], [4.175, 7.305, 22.382], [9.704, 9.067, 18.246], [1.718, 5.165, 17.761], [1.588, 2.054, 23.481], [0.292, 0.308, 23.854], [4.474, 0.347, 20.276], [9.425, 3.805, 22.381], [9.424, 7.307, 22.381], [0.292, 7.31, 23.857], [0.338, 2.059, 21.897], [4.376, 2.039, 18.351], [2.021, 9.047, 18.29], [8.379, 7.347, 18.559], [5.771, 5.492, 19.8], [3.061, 9.054, 22.093], [4.682, 5.129, 18.069], [8.39, 3.813, 18.612], [7.984, 0.304, 23.903], [1.75, 3.809, 19.88], [8.416, 0.312, 18.444], [4.406, 3.834, 20.232], [2.733, 7.302, 23.905], [3.06, 2.057, 22.092], [7.077, 5.618, 18.222], [8.31, 9.056, 22.093], [3.206, 0.321, 18.514], [2.734, 3.804, 23.906], [4.478, 9.162, 18.433], [9.424, 0.306, 22.38], [5.208, 7.633, 15.179], [5.813, 2.06, 19.77], [6.042, 1.944, 15.343], [4.173, 0.306, 22.38], [5.542, 0.309, 23.853], [0.339, 5.56, 21.898], [8.31, 2.056, 22.091], [5.542, 7.308, 23.856], [0.53, 9.073, 19.738], [0.338, 9.058, 21.897], [3.031, 0.259, 16.418], [1.81, 2.054, 18.032], [6.839, 5.554, 23.482], [5.589, 9.058, 21.898], [4.388, 7.244, 20.105], [6.965, 3.813, 20.065], [7.984, 3.804, 23.905], [0.547, 2.068, 19.782], [3.22, 7.768, 18.776], [6.955, 7.302, 20.047], [1.721, 1.765, 15.949], [8.431, 0.584, 16.387], [0.421, 4.165, 15.496], [9.213, 4.149, 15.033], [8.858, 5.604, 14.183], [4.707, 3.347, 14.611], [0.766, 7.553, 12.234], [0.208, 7.024, 16.114], [7.728, 7.135, 16.475], [7.692, 2.054, 15.875], [3.226, 3.293, 16.172], [9.588, 5.549, 18.342], [1.28, 5.616, 16.11], [8.693, 2.611, 14.394], [9.65, 2.125, 18.364], [2.538, 6.05, 14.978], [3.234, 8.088, 15.332], [8.242, 3.742, 16.5], [5.821, 4.854, 15.35], [9.043, 7.543, 14.959]]}, "structure_after_r2SCAN": {"cell_angstrom": [10.5, 10.5, 29.0], "elements": "O Si Si O O Si Si O O Si O O Si O O O O O Si O O O O O O O O O Si O O Si O O O Si Si O O O Si O O O Si O O Si O O Si Si Si O Si O O O O Si O O Si Si Si O Si Si O O O O O O Hf O Hf Hf O O O O Hf Hf O Hf O O O O O O Hf Hf O O Hf Hf O O Hf O O Hf Hf O O O O Hf Hf O O Hf O O Hf O O O O O Hf O O Hf O Hf O Hf O O O O Hf O O O Hf O O O O Hf Ge O Bi O O Ge O Bi O O O Ge O O Ge O O O Bi O O Bi", "tags": "0111010000010110100011110101010100000000111101111010001110010101110110011122112221212211122212112211221222211112112111221212121112222212112211211111111111111111111111", "positions_angstrom": [[0.079, 10.281, 7.446], [7.406, 2.786, 11.669], [7.006, 5.526, 10.51], [1.064, 3.56, 9.572], [1.404, 2.57, 7.242], [6.534, 3.144, 8.876], [5.028, 10.358, 6.81], [2.867, 2.865, 5.132], [10.083, 4.404, 7.466], [9.795, 4.608, 5.854], [2.537, 8.238, 8.214], [7.52, 2.465, 9.979], [1.362, 2.436, 5.621], [8.955, 8.516, 11.432], [4.446, 0.346, 10.722], [9.0, 10.304, 5.287], [7.783, 6.841, 9.941], [5.268, 10.115, 8.389], [1.043, 3.939, 8.042], [8.203, 4.44, 5.503], [8.641, 9.14, 8.889], [5.695, 6.133, 11.256], [0.677, 2.245, 11.74], [0.635, 8.92, 9.89], [4.459, 1.349, 6.507], [0.127, 10.298, 12.072], [0.972, 0.906, 5.23], [4.429, 8.195, 10.061], [0.024, 10.211, 5.809], [1.456, 4.744, 11.822], [4.045, 9.175, 6.277], [4.6, 1.98, 10.684], [6.815, 3.069, 7.286], [0.403, 8.743, 5.287], [2.076, 5.134, 7.647], [9.358, 0.05, 8.498], [3.682, 5.298, 7.869], [0.218, 3.483, 5.094], [10.279, 6.094, 5.404], [7.656, 1.917, 5.167], [4.335, 6.667, 10.593], [2.783, 7.479, 16.582], [7.778, 4.442, 11.441], [3.163, 2.714, 11.03], [0.621, 7.326, 6.027], [3.911, 5.581, 9.444], [5.735, 2.453, 11.752], [5.17, 9.626, 9.926], [6.645, 9.304, 10.527], [2.228, 7.192, 5.817], [0.039, 8.83, 11.4], [4.264, 2.882, 5.978], [7.805, 0.562, 6.032], [8.265, 0.832, 7.577], [10.014, 1.168, 11.38], [5.072, 2.465, 9.208], [6.526, 4.742, 9.171], [6.435, 10.212, 6.028], [4.238, 3.925, 7.235], [1.624, 6.332, 11.49], [4.31, 6.599, 7.116], [1.245, 6.478, 9.893], [3.308, 7.849, 6.826], [1.644, 3.324, 11.039], [1.144, 7.751, 8.882], [9.865, 0.878, 9.783], [7.058, 3.302, 5.715], [7.951, 8.43, 10.162], [3.18, 6.667, 11.715], [5.545, 3.432, 5.099], [0.199, 7.421, 7.612], [8.632, 1.686, 12.016], [8.85, 7.72, 19.572], [0.88, 7.511, 19.093], [3.271, 4.186, 21.736], [-0.611, 4.189, 23.211], [5.031, 9.543, 19.181], [4.89, 6.692, 15.993], [4.686, 5.941, 21.254], [2.157, 5.936, 21.448], [1.831, 0.685, 23.259], [6.126, 0.819, 19.295], [5.934, 2.435, 22.837], [-0.334, 5.872, 19.06], [7.408, 5.936, 21.449], [5.935, 9.434, 22.837], [0.823, 0.742, 19.313], [8.802, 0.648, 19.531], [6.329, 9.474, 17.641], [7.08, 7.684, 23.261], [4.64, 4.189, 23.209], [4.684, 2.439, 21.251], [2.324, 4.127, 17.774], [0.686, 9.434, 22.838], [6.231, 2.53, 17.357], [8.808, 4.206, 19.603], [0.685, 5.935, 22.839], [3.272, 7.686, 21.738], [8.819, 9.445, 17.565], [0.788, 5.48, 17.069], [0.685, 2.435, 22.837], [-0.61, 0.689, 23.21], [3.594, 0.734, 19.62], [8.523, 4.186, 21.737], [8.522, 7.688, 21.737], [-0.611, 7.69, 23.213], [-0.565, 2.44, 21.253], [3.474, 2.415, 17.706], [1.123, 9.423, 17.664], [7.478, 7.727, 17.972], [4.869, 5.854, 19.172], [2.158, 9.435, 21.449], [3.794, 5.499, 17.445], [7.52, 4.203, 17.956], [7.081, 0.685, 23.259], [0.858, 4.188, 19.255], [7.535, 0.684, 17.763], [3.51, 4.205, 19.591], [1.83, 7.683, 23.261], [2.157, 2.438, 21.448], [6.202, 5.987, 17.613], [7.407, 9.436, 21.449], [2.303, 0.698, 17.888], [1.831, 4.185, 23.262], [3.585, 9.54, 17.797], [8.521, 0.687, 21.736], [4.37, 8.003, 14.581], [4.915, 2.453, 19.107], [5.121, 2.295, 14.73], [3.27, 0.687, 21.736], [4.639, 0.69, 23.21], [-0.564, 5.94, 21.254], [7.408, 2.437, 21.447], [4.639, 7.689, 23.212], [-0.373, 9.455, 19.094], [-0.564, 9.439, 21.253], [2.085, 0.617, 15.774], [0.903, 2.422, 17.412], [5.936, 5.935, 22.838], [4.686, 9.439, 21.254], [3.477, 7.621, 19.467], [6.079, 4.164, 19.398], [7.081, 4.185, 23.261], [-0.349, 2.443, 19.155], [2.317, 8.147, 18.151], [6.03, 7.689, 19.416], [0.785, 2.128, 15.338], [7.623, 1.024, 15.668], [-0.514, 4.608, 14.622], [8.236, 4.678, 14.275], [7.854, 6.22, 13.575], [3.81, 3.771, 14.073], [0.784, 7.595, 12.159], [-0.518, 7.431, 15.391], [6.88, 7.544, 15.894], [6.735, 2.465, 15.308], [2.292, 3.663, 15.558], [8.701, 5.936, 17.692], [0.443, 5.946, 15.401], [7.534, 3.216, 13.53], [8.758, 2.495, 17.729], [1.822, 6.312, 14.384], [2.392, 8.446, 14.745], [7.482, 4.089, 15.801], [5.037, 5.18, 14.853], [8.232, 8.096, 14.451]]}, "run_times": ["melt and quench of 2 cells with the learned potential PET-MAD, 64 runs (166 atoms): 2,166 to 7,622 s each on 4 vCPUs (AMD EPYC, Intel Xeon).", "r²SCAN relaxation, 128 runs (166 atoms): 136 to 1,329 s each on 16 vCPUs (AMD EPYC, Intel Xeon).", "HSE06 single point, 4 runs (166 atoms): 404 to 640 s each on 16 vCPUs (AMD EPYC, Intel Xeon)."]}